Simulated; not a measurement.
{"formula": "CsInCl3", "space_group": "I4/m", "property": "relaxed structure and ground state", "method": {"name": "BEEF-vdW", "program": "VASP 6.6.1", "in_general": "The crystal is relaxed with density functional theory in VASP, a plane-wave PAW code, using BEEF-vdW, a nonlocal van der Waals functional that was trained on molecules, solids and surfaces, with spin. DFT starts from a learned potential's guess (PET-MAD or PET-OMat) where that lies near the starting structure, and from the starting structure too where the guess goes far. A few collinear magnetic orders are tried wherever a moment survives, and the relaxation keeps the starting symmetry unless such an order lowers it. All this is at 0 K, for perfectly ordered crystals, without zero-point energy, spin–orbit coupling or a Hubbard U. VASP gives the energies, forces and stresses, and our own optimiser moves the atoms and the cell, with the stress corrected for the finite cutoff."}, "structure": {"cell": {"a": 17.597, "c": 11.357}, "sites": [["Cs", "4d", 0, 0.5, 0.25], ["Cs", "16i", 0.1073, 0.2123, 0.2204], ["In", "2a", 0, 0, 0], ["In", "2b", 0, 0, 0.5], ["In", "8h", 0.0957, 0.6957, 0], ["In", "8h", 0.247, 0.4188, 0], ["Cl", "4e", 0, 0, 0.2744], ["Cl", "8h", 0.0518, 0.8357, 0], ["Cl", "8h", 0.0424, 0.349, 0], ["Cl", "8h", 0.1396, 0.5576, 0], ["Cl", "8h", 0.2352, 0.7423, 0], ["Cl", "8h", 0.3669, 0.5622, 0], ["Cl", "16i", 0.0965, 0.7004, 0.2301]], "relaxed_in": "BEEF-vdW", "starting_structure": "a calculated one from the Open Quantum Materials Database", "before_relaxation": {"space_group": "I4/m", "cell": {"a": 17.144, "c": 11.125}, "sites": [["Cs", "4d", 0, 0.5, 0.25], ["Cs", "16i", 0.1081, 0.2121, 0.2206], ["In", "2a", 0, 0, 0], ["In", "2b", 0, 0, 0.5], ["In", "8h", 0.0928, 0.6943, 0], ["In", "8h", 0.244, 0.4163, 0], ["Cl", "4e", 0, 0, 0.2711], ["Cl", "8h", 0.0482, 0.8363, 0], ["Cl", "8h", 0.0486, 0.351, 0], ["Cl", "8h", 0.1374, 0.5544, 0], ["Cl", "8h", 0.2351, 0.7421, 0], ["Cl", "8h", 0.3642, 0.5626, 0], ["Cl", "16i", 0.0942, 0.6995, 0.2325]]}}, "values": {"volume_Å3_per_atom": 35.17, "density_g_per_cm3": 3.34, "formation_energy_eV_per_atom": -1.644, "band_gap_eV": 2.25, "least_direct_gap_eV": 2.35, "magnetic_order": "none"}, "notes_on_the_results": {"notes": ["Relaxed CsInCl₃: space group I4/m, 50 atoms in the primitive cell, 35.17 Å³ per atom, 3.34 g/cm³", "Neighbours: Cs1 has 12 Cl (4 at 3.89, 4 at 3.92 and 4 at 3.96 Å) [CsCl₁₂ cuboctahedron]. Cs2 has 11 Cl at 3.56 to 4.23 Å. In1 has 6 Cl (4 at 3.03 and 2 at 3.12 Å) [InCl₆ octahedron]. In2 and In3 have 6 Cl at 2.55 to 2.61 Å [InCl₆ octahedron]. In4 has 6 Cl at 3.09 to 3.48 Å [1 more Cl at 3.80 Å]. Cl1, Cl2, Cl4 and Cl7 have 2 In (1 at 2.55 to 2.61 and 1 at 3.03 to 3.18 Å) (160 to 180° apart) and 4 Cs at 3.78 to 4.23 Å. Cl3 has 1 In at 2.56 Å and 4 Cs (2 at 3.65 and 2 at 3.96 Å). Cl5 has 2 In at 2.59 and 3.24 Å (165° apart) and 4 Cs (2 at 3.67 and 2 at 4.07 Å). Cl6 has 3 In (1 at 2.59, 1 at 3.29 and 1 at 3.48 Å) and 2 Cs at 3.56 Å.", "Formation energy: −1.644 eV per atom, from bcc Cs (space group Im-3m), tetragonal In (space group I4/mmm) and Cl₂ molecules.", "Magnetism: no moments survive from a start with parallel spins.", "Band gap (BEEF-vdW): 2.25 eV, indirect, from the zone-boundary point k = (0.5, 0.5, 0) to the zone-boundary point k = (0.5, 0, 0.5). The least direct gap is 2.35 eV, at the zone-boundary point k = (0.5, 0, 0.5). Here k is in the reciprocal axes of the conventional cell."]}, "run_times": {"this_calculation": ["The learned potential PET-MAD, first guess at the structure, which DFT may not use (50 atoms): 18 s on 4 vCPUs (AMD EPYC).", "VASP, BEEF-vdW single point (50 atoms, 4 k-points, spin-polarised, light settings): 11 min on 32 vCPUs (AMD EPYC).", "The learned potential PET-OMat, finite-difference Hessian to precondition DFT's relaxation, 2 runs (50 atoms): 12 to 14 s each on 4 vCPUs (Intel Xeon).", "VASP, BEEF-vdW relaxation, 2 runs (50 atoms): 35 min (4 k-points, 5 steps) and 58 min (3×3×3 k-mesh, 3 steps) on 32 vCPUs.", "VASP, BEEF-vdW single point with band energies (50 atoms, 2×2×2 k-mesh, bands at 72 k-points): 2.0 h on 32 vCPUs (AMD EPYC).", "Together these used 120 vCPU-hours."]}}